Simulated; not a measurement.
{"formula": "ScNiPt2", "space_group": "P4/mmm", "property": "magnetocrystalline anisotropy and orbital moments", "method": {"name": "r²SCAN with spin–orbit coupling, in the projected form, by second variation, summed by tetrahedra", "program": "dft", "known_error": "On 20 ferromagnetic metals in our tests, given their measured structures and orders, it had the measured easy direction for 16 and the anisotropy constant within a factor of two for 10, but another order can reverse its sign. r²SCAN has no unique form for spins that can tilt. On 60 random magnets with small cells, in the DFT code but with smearing, older PAW data and coarser k-meshes, the spin–orbit part in its multicollinear form, which we trust less, differed from the projected form's by a median of 21%, and had the other sign for 6. In the projected form, second variation came within 10% of self-consistent runs for 56 of the 58 of those that had both."}, "notes": ["The anisotropy is for 0 K, and includes the dipolar energy. We haven't tested the orbital moments against measurements.", "The remaining notes are on the crystal's structure and ground state.", "r²SCAN can give a metal moments that are too large, or that the real one lacks, and can choose the wrong order."], "caution": "Some of these results are doubtful; see the notes after them.", "structure": {"cell": {"a": 3.937, "c": 3.805}, "sites": [["Sc", "1a", 0, 0, 0], ["Ni", "1c", 0.5, 0.5, 0], ["Pt", "2e", 0, 0.5, 0.5]], "relaxed_in": "r²SCAN", "starting_structure": "a calculated one from the Alexandria database"}, "values": {"anisotropy_constant_MJ_per_m3": -0.18, "anisotropy_energy_meV_per_magnetic_atom": -0.065, "easy_plane_at_right_angles_to": "c", "direction_is_clear_of_the_k_point_error": true, "spin_magnetisation_T": 0.13, "orbital_moments_μB": {"spins along c": {"Ni": 0.029, "Pt": 0.03}, "spins along a": {"Ni": 0.01, "Pt": 0.033}}}, "ground_state": {"method": "r²SCAN", "program": "dft", "energy_above_hull_meV_per_atom": 0, "magnetic_order": "ferromagnetic"}, "notes_on_the_results": {"notes": ["Spin–orbit coupling is added to the collinear state by second variation. In r²SCAN the spin moments within atomic spheres are Sc −0.06, Ni 0.61, Pt 0.11 μB.", "The spins lie in the plane at right angles to c. Along c they cost 0.065 meV per magnetic atom more, so K = −0.177 MJ/m³, to within about 0.068 from the k-points and how they are summed.", "In meV per magnetic atom, the energy along a less that along c is made of −0.065 from spin–orbit coupling in second variation with smearing, −0.001 from removing the smearing and +0.001 from the dipolar fields between the atoms (without a sample's shape). Half the change in each element's spin–orbit energy is Sc −0.011, Ni +0.280, Pt −0.385. That splits what two elements cause together equally between them, and would add up to the first part if second order were exact.", "Orbital moments are means over a site's atoms, projected on orthogonalised (Löwdin) atomic orbitals, in second variation, and positive where parallel to the atom's spin.", "The anisotropy field 2|K|/M would be 3.55 T, but no field, magnetic hardness or energy product is given as a value where μ₀M is under 0.2 T.", "The elements' parts nearly cancel, so second variation may be far off a self-consistent result.", "The dipolar part is summed over the spin density of the run without spin–orbit coupling. It leaves out each atom's field on itself, taking an atom to be all the points that lie nearest to it.", "In its projected form, r²SCAN sees the spin density only along the direction that is being tested, so a tilt of the spins away from that direction has no exchange field.", "By the DFT code's own check, second variation's spin–orbit part may be off even in sign, through terms of higher order in the coupling or too coarse a k-mesh.", "The finest k-mesh has 18,522 points. The directions' energies are summed on it by tetrahedra, which have no smearing but converge more slowly with the k-mesh. The density, the spin and orbital moments and the elements' shares have a Gaussian smearing of 0.1 eV. The PAW data and the cutoff, of 627 eV, are the defaults of the DFT code."]}, "run_times": {"this_property": ["r²SCAN single point (4 atoms, 686 k-points, spin-polarised): 32 s on 4 vCPUs (Intel Xeon).", "NumPy and SciPy, dipolar sum over the spin density: 3 s on 4 vCPUs (Intel Xeon).", "r²SCAN single point with force-theorem magnetic anisotropy, continued from the converged state, 2 runs (4 atoms, 686 k-points, spin-polarised): 4.0 min (5,488-point k-mesh for the non-self-consistent bands) and 6.2 min (18,522-point k-mesh for the non-self-consistent bands) on 4 vCPUs (Intel Xeon).", "Together these used 43 vCPU-minutes."]}}